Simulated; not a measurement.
{"property": "binding of a point defect to a dislocation", "host": "ZnSe", "host_structure": "zinc-blende", "dislocation": "30° Shockley partial", "burgers_vector": "1/6⟨112⟩, 2.31 Å long", "line": "⟨110⟩", "glide_plane": "{111}", "core": "Se core", "form": "a bonding that the learned potential proposed", "defect": "interstitial Ag", "series": ["Interstitials at the 30° Shockley partial (Se core) in ZnSe, by defect", "Interstitial Ag at the dislocations of ZnSe, by dislocation"], "definition": "The defect's energy in the perfect crystal less that at its best place found at the core, each over the same cell without it, so that a positive value means attraction. The defect is defined by the atoms added and removed, and may take any shape. The main value has the Fermi level at the middle of each method's own gap, and on each side the charge that HSE06 makes stable there, among those found. The cores' own bands keep their filling.", "cell": "A periodic cell of 576 atoms, 16.0 Å long along the line, has two straight dislocations of opposite sign, joined by a ribbon of intrinsic stacking fault. Each lies 19 Å from the nearest other, and the cell was strained to cancel its mean stress, except along the line. The two cores are chemically unlike, and can carry opposite charges, which shifts each one's electrostatic potential. One dislocation takes the defect.", "method": "Plane-wave PAW DFT in our DFT code, at 0 K, with no vibrations or spin–orbit coupling. Every run has a cutoff of 330 eV (the middle of its fade, and below the program's default for many elements), with our DFT code's larger frozen core for Se, and Gaussian smearing of 0.01 eV. r²SCAN relaxed the structures, at its own lattice. The values in HSE06 and a dielectric-dependent r²SCAN hybrid (15.6% exact exchange, which is 1/ε∞ in r²SCAN) are single points on those. Each supercell's energy follows our DFT code's search for lower electronic states, magnetic ones included. The reference is a perfect supercell of 576 atoms with the same length along the line. Forces are under 0.02 eV/Å, at the k-point (¼, ¼, ¼). Charged cells have Kumagai and Oba's correction, with r²SCAN's static permittivity (a mean of 9.5), and the two cells are aligned by the potential at the atoms farthest from the cores. A charge counts only where our own test finds its carriers bound to the defect, and not spread through the cell or along a core. A carrier that only a hybrid's own relaxation would trap is missed.", "search": "At the core the learned potential PET-MAD made 96 relaxations, from unlike hollows and other places and from random leaps. At each charge of the main search another learned potential relaxed 76 starts. In 120 more in all, the interstitial had changed places with a near atom. DFT relaxed 9 structures: the lowest of those, and at other charges its own lowest. The perfect crystal was searched likewise, with 7 in DFT.", "known_errors": "This kind of calculation missed its small check against measurements. In Si, r²SCAN binds neutral O 44% and neutral B 90% more strongly than measured, and neutral Au 53% more weakly, though measurements average over sites. A weaker check of sites, mostly against images of nitride alloys, passed with 9 of 10: in eight cases in GaN, AlN and diamond (four from one experiment) r²SCAN puts the solute on the observed side of the core, as its size alone would, and in GaN it picks the dislocation that gathers more Al, but not the one that gathers more Mg. Binding energies in other hosts, and the charge levels, are unchecked. In 15 repeats, a cell with 1.8 times the atoms changed r²SCAN's binding by 0.025 eV (3%) on average, and by up to 0.08 eV (20%) for a charged dopant in GaAs. In 5, a longer line changed it by 0.016 eV (1%) on average. In 29 random cases, two searches from different seeds, one twice as wide and neither with exchanges of atoms, gave main values within 0.05 eV in 25. For a vacancy and an interstitial in SiC they differed by 0.6 and 0.7 eV (19 and 66%). In 6 cases the energy at some charge differed by over 0.1 eV, so the other charges and the levels are less sure. On 67 bindings in 14 semiconductors, r²SCAN in VASP differed by 0.024 eV (2%) on average, and at most by 0.18 eV (43%), for Cu in InP. That leaves out five in which VASP ended in another spin state, and those in which it gave no value. In 58 tests of r²SCAN, PBEsol and RPBE on small cells, these settings gave forces within 0.5% of those at 600 eV with the default cores.", "doubts": ["A charged defect's binding here includes the electrostatic potential of a charged line, which depends on the distance to the other core, and in a real crystal on its screening."], "charge": {"at_the_core": 1, "in_the_perfect_crystal": 1}, "binding_energy_eV": {"r²SCAN": 1.63, "HSE06": 1.7, "dielectric-dependent r²SCAN hybrid": 1.7}, "agreement": "All find attraction. They span 0.07 eV, or 4% of their mean size.", "by_charge": {"+3": {"r²SCAN at the core": "2 Se + 2 Zn at 2.49–2.85 Å, 0.0 μB, but not stable while the clean core is neutral, so the core itself may hold these carriers", "r²SCAN in the perfect crystal": "leaves holes in a band"}, "+2": {"r²SCAN at the core": "2 Se + 2 Zn at 2.50–2.86 Å, 1.0 μB, but not stable while the clean core is neutral, so the core itself may hold these carriers", "r²SCAN in the perfect crystal": "not calculated"}, "+1": {"r²SCAN at the core": "2 Se + 2 Zn at 2.46–2.95 Å, 0.0 μB", "r²SCAN in the perfect crystal": "4 Zn + 6 Se at 2.64–2.88 Å, 0.0 μB", "binding_eV": {"r²SCAN": 1.63, "HSE06": 1.7}}, "0": {"r²SCAN at the core": "leaves electrons in a band", "r²SCAN in the perfect crystal": "leaves electrons in a band"}, "−1": {"r²SCAN at the core": "not calculated", "r²SCAN in the perfect crystal": "leaves electrons in a band"}}, "charge_levels": {"about": "Transitions between the charges that count, in eV above the perfect crystal's valence edge, so with no shallow, hydrogen-like ones. HSE06 has only the charges that r²SCAN makes stable, or nearly so, in or near its gap, at the core or in the crystal. The core's are given only within the window in which the clean core stays neutral, as judged by the clean array's bands and by opening or forming a bond to trap two carriers, with like trials of one. Here it's narrowed by a deeper trap, which separate runs found by relaxing a guest's charged form without the guest.", "r²SCAN": {"crystal's_gap": 1.88, "in_the_perfect_crystal": "none found", "window": [0.73, 1.77], "at_the_core": "none found", "binding_eV_with_the_Fermi_level_at_the_window's_ends": [1.63, 1.63]}, "HSE06": {"crystal's_gap": 2.42, "in_the_perfect_crystal": "none found", "window": [1.09, 2.31], "at_the_core": "none found", "binding_eV_with_the_Fermi_level_at_the_window's_ends": [1.7, 1.7]}}, "by_place": {"about": "r²SCAN's binding at each unlike place that it relaxed, with the charge +1 there and in the perfect crystal.", "columns": ["x from the core's middle (Å)", "y", "the clean site's volume (% over the crystal's)", "nearest atoms", "binding (eV)"], "rows": [[-2.0, -0.4, 0.4, "2 Se + 2 Zn at 2.46–2.95 Å", 1.63], [1.5, -0.4, 0.5, "2 Se + 3 Zn at 2.46–3.04 Å", 1.63], [1.4, -0.3, 0.7, "2 Se + 1 Zn at 2.43–2.63 Å", 1.4], [-1.9, -0.2, 0.5, "2 Se + 1 Zn at 2.43–2.65 Å", 1.37]]}, "structures_in_r²SCAN": {"about": "Of the main states. Atoms are given in Å from the guest, with z along the line, and at the core y normal to {111}. The crystal's nearest neighbours are 2.45 Å apart. An interstitial's clean site is the six nearest atoms of the clean cell. A Löwdin charge depends on its basis, and suits only a comparison of the two places.", "clean_core": {"period_ang": 8.01, "in_8.01_ang_of_line": {"rings_of_3_4_5_or_7_atoms": {"4": 1}, "atoms_without_their_four_usual_neighbours": {"Se bonded to 3 Zn": 2}}, "shortest_and_longest_bonds_ang": {"Zn–Se": [2.36, 2.58]}, "least_and_greatest_bond_angle_deg": [85, 134]}, "at_the_core": {"ang_from_the_core's_middle": 2.0, "side": "level with its middle", "clean_site's_Voronoi_volume_percent_over_the_crystal's": 0.4, "electron's_potential_energy_at_the_clean_site_over_the_far_atoms'_eV": 0.67, "nearest_atoms": "2 Se + 2 Zn at 2.46–2.95 Å", "host_atoms_that_moved_over_0.3_bonds": 2, "Lowdin_charge_e": 0.4, "moment_added_to_the_cell_muB": 0.0, "charge_correction_eV": 0.07, "atoms": ["Ag 0.00 0.00 0.00", "Se 0.02 -0.09 -2.46", "Se 0.13 -0.02 2.47", "Zn 2.22 0.88 1.36", "Zn -2.12 0.92 -1.84", "Zn 0.07 -2.42 1.97", "Zn -2.09 0.93 2.27", "Se -3.24 0.09 0.22", "Zn 0.08 -2.50 -2.17", "Se 3.37 0.05 -0.65", "Se 1.20 -3.23 -0.11", "Zn 2.27 0.80 -2.80", "Se 1.89 3.29 0.88", "Se -1.75 3.33 -1.44", "Zn -3.34 -2.38 0.09", "Zn 3.48 -2.38 -0.40", "Zn 0.66 4.04 -1.22", "Se -2.25 -3.25 -1.94"]}, "in_the_perfect_crystal": {"nearest_atoms": "4 Zn + 6 Se at 2.64–2.88 Å", "host_atoms_that_moved_over_0.3_bonds": 0, "Lowdin_charge_e": 0.54, "moment_added_to_the_cell_muB": 0.0, "charge_correction_eV": 0.07, "atoms": ["Ag 0.00 0.00 0.00", "Zn 1.25 -0.88 -2.15", "Zn -2.49 -0.88 0.00", "Zn 0.00 2.64 0.00", "Zn 1.25 -0.88 2.15", "Se -2.35 1.66 0.00", "Se 1.18 1.66 -2.03", "Se -1.17 -1.66 -2.03", "Se 1.18 1.66 2.03", "Se -1.17 -1.66 2.03", "Se 2.35 -1.66 0.00"]}}, "run_times": ["r²SCAN relaxation of the host alone in the dipole's cell, with a search for lower electronic states, in our DFT code (576 atoms): 45 s on one H100.", "a search of a defect's sites and shapes, with the learned potential PET-MAD, 2 runs (576 atoms): 308 to 575 s each on 16 vCPUs (AMD EPYC).", "r²SCAN relaxation of the defect in the dipole's cell, with a search for lower electronic states, in our DFT code, 9 runs (577 atoms): 56 to 155 s each on one H100.", "relaxations with a learned potential, and not DFT, 13 runs (577 atoms): 5 to 33 s each on one shared H100.", "r²SCAN relaxation of the host after the guest has left, in the dipole's cell, with a search for lower electronic states, in our DFT code, 7 runs (576 atoms): 47 to 64 s each on one H100.", "HSE06 single point of the defect in the dipole's cell, with a search for lower electronic states, in our DFT code, 3 runs (577 atoms): 109 to 290 s each on one H100.", "HSE06 single point of the host alone in the dipole's cell, with a search for lower electronic states, in our DFT code (576 atoms): 102 s on one H100.", "r²SCAN relaxation of carriers that the clean core traps, in the dipole's cell, with a search for lower electronic states, in our DFT code, 7 runs (576 atoms): 47 to 299 s each on one H100.", "HSE06 single point of carriers that the clean core traps, in the dipole's cell, with a search for lower electronic states, in our DFT code, 3 runs (576 atoms): 99 to 110 s each on one H100.", "dielectric-dependent r²SCAN hybrid single point of the defect in the dipole's cell, with a search for lower electronic states, in our DFT code (577 atoms): 148 s on one H100.", "dielectric-dependent r²SCAN hybrid single point of the host alone in the dipole's cell, with a search for lower electronic states, in our DFT code (576 atoms): 134 s on one H100.", "r²SCAN relaxation of the host alone in the perfect supercell, with a search for lower electronic states, in our DFT code (576 atoms): 46 s on one H100.", "r²SCAN relaxation of the defect in the perfect supercell, with a search for lower electronic states, in our DFT code, 7 runs (577 atoms): 53 to 88 s each on one H100.", "HSE06 single point of the defect in the perfect supercell, with a search for lower electronic states, in our DFT code (577 atoms): 109 s on one H100.", "HSE06 single point of the host alone in the perfect supercell, with a search for lower electronic states, in our DFT code (576 atoms): 96 s on one H100.", "dielectric-dependent r²SCAN hybrid single point of the defect in the perfect supercell, with a search for lower electronic states, in our DFT code (577 atoms): 143 s on one H100.", "dielectric-dependent r²SCAN hybrid single point of the host alone in the perfect supercell, with a search for lower electronic states, in our DFT code (576 atoms): 143 s on one H100."]}